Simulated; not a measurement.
{"formula": "Li2YbSnO4", "space_group": "Imm2", "property": "band gap", "method": {"name": "HSE06, without phonons or spin–orbit coupling", "program": "dft", "known_error": "In our tests HSE06 left no gap in two magnets that are measured to have one of about 1 eV or more."}, "notes": ["The calculation keeps the crystal's symmetry, so it could miss a gap that needs orbitals or charges to order, or atoms to pair.", "The remaining notes are on the crystal's structure and ground state.", "r²SCAN binds trivalent Yb too weakly, by about 0.6 eV for each Yb atom beyond its usual error, and divalent YbCl₂ by 0.4, in our tests against measurement. It also puts Yb's filled 4f levels too high, which narrows the gap of a compound of divalent Yb or closes it.", "r²SCAN can give a metal moments that are too large, or that the real one lacks, and can choose the wrong order."], "caution": "The crystal's structure or ground state is in some doubt; see the notes after the results.", "structure": {"cell": {"a": 4.474, "b": 8.368, "c": 4.913}, "sites": [["Li", "4d", 0, 0.2489, 0], ["Yb", "2a", 0, 0, 0.4879], ["Sn", "2b", 0, 0.5, 0.4881], ["O", "2a", 0, 0, 0.9627], ["O", "2b", 0, 0.5, 0.9052], ["O", "4d", 0, 0.2622, 0.4102]], "relaxed_in": "r²SCAN", "starting_structure": "a calculated one from the Alexandria database"}, "values": {"band_gap_eV": 0.0, "sizes_of_the_largest_moments_within_atomic_spheres_μB": {"Yb": 0.55}}, "ground_state": {"method": "r²SCAN", "program": "dft", "energy_above_hull_meV_per_atom": 164, "band_gap_eV": 0.0, "band_gap_with_spin_orbit_eV": 0.0, "magnetic_order": "antiferromagnetic", "kind_of_order_is_decided_in_this_method": false}, "notes_on_the_results": {"notes": ["The remaining notes are on the crystal's structure and ground state.", "The crystal's relaxation began in space group I-42m with 8 atoms in the primitive cell, and didn't keep that symmetry.", "The magnetic order is undecided, since the states that were compared may fill their orbitals differently.", "Against the structure on which the magnetic orders were first compared, the lowest one's relaxation strains the crystal by up to 5.6% and shifts atoms by up to 0.23 Å.", "With an open 4f shell on Yb, the crystal may really have a gap: in our tests r²SCAN left none in NaYbS₂, to which HSE06 gave 2.2 eV.", "Spin–orbit coupling takes the ground state's density of states at the Fermi level from 0.44 to 0.57 per eV per atom."]}, "run_times": {"this_property": ["HSE06 single point with band energies (16 atoms, 90 k-points, bands at 15 k-points, spin-polarised): 1.7 h on 16 vCPUs (Intel Xeon)."]}}